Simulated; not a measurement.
{"formula": "Tl3USn2Se6", "space_group": "C2/m", "property": "band gap", "method": {"name": "HSE06, without phonons or spin–orbit coupling", "program": "dft", "known_error": "We have no test on such magnets, and in our tests on four magnetic dioxides of actinides HSE06 missed the measured gap by 0.3 eV on average."}, "notes": ["Whether the gap is direct is judged in the zone of the magnetic cell, which is twice as large as the crystal's primitive cell and folds its bands.", "Spin–orbit coupling, which is left out, splits a partly filled f shell, and may change this gap markedly.", "The remaining notes are on the crystal's structure and ground state.", "A partly filled 5f shell has several states in r²SCAN, and a calculation can end in one that is up to 0.1 eV per atom above the lowest, with another gap and another ranking of the magnetic orders.", "The ground state's moments on uranium are the spins alone, without the orbital moments that spin–orbit coupling brings. The real moments on uranium, and their order, may be quite different, or they may vanish.", "r²SCAN puts the filled 5f levels of uranium too high and the empty ones too low, so the real gap may be much wider than r²SCAN's.", "r²SCAN+rVV10 can choose the wrong magnetic order, or give one to a crystal that really has none."], "caution": "The crystal's structure or ground state is in some doubt; see the notes after the results.", "values": {"band_gap_eV": 1.36, "gap_type": "indirect", "least_direct_gap_eV": 1.44, "band_gap_with_spin_orbit_eV": null}, "structure": {"cell": {"a": 7.428, "b": 12.747, "c": 7.806, "beta": 108.03}, "sites": [["Tl", "2a", 0, 0, 0], ["Tl", "4g", 0, 0.3281, 0], ["U", "2d", 0, 0.5, 0.5], ["Sn", "4h", 0, 0.1663, 0.5], ["Se", "4i", 0.2625, 0, 0.7151], ["Se", "8j", 0.2232, 0.3441, 0.7053]], "relaxed_in": "r²SCAN+rVV10", "starting_structure": "a calculated one from the Alexandria database"}, "ground_state": {"method": "r²SCAN+rVV10", "program": "dft", "energy_above_hull_meV_per_atom": 0, "band_gap_eV": 0.87, "band_gap_with_spin_orbit_eV": 0.78, "magnetic_order": "antiferromagnetic"}, "notes_on_the_results": {"notes": ["HSE06 with spin–orbit coupling isn't set up here for magnets. The change that the coupling makes in r²SCAN+rVV10 would leave a gap of 1.27 eV, but what it does to this partly filled shell there needn't hold in HSE06.", "The remaining notes are on the crystal's structure and ground state.", "The ground state's band edges weren't searched for again with spin–orbit coupling, so its gap with that may be too wide."]}, "run_times": {"this_property": ["HSE06 single point with band energies, 2 runs (24 atoms, 18 k-points, bands at 12 k-points, spin-polarised): 43 to 87 min each on 32 vCPUs (Intel Xeon).", "PBEsol+U single point, 2 runs (24 atoms, 4 k-points, spin-polarised): 31 s to 8.2 min each on 4 vCPUs (Intel Xeon).", "PBEsol+U search for the lowest filling of the orbitals (24 atoms, 4 k-points, spin-polarised, light settings): 12 min on 4 vCPUs (Intel Xeon).", "Together these used 71 vCPU-hours."]}}